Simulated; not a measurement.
{"step": "Ge• + H₂O → Ge–OH + H", "site": "a dangling bond on Ge, backed by three Si", "place": "0.5 Å into the Si₀.₇₅Ge₀.₂₅ from interface 2, relaxed Si₀.₇₅Ge₀.₂₅(001) under SiO₂", "stack": "SiO₂ on relaxed Si₀.₇₅Ge₀.₂₅(001)", "series": ["a molecule that passivates one dangling bond and frees an H atom (at H112, a dangling bond on Ge, backed by three Si) in a stack of SiO₂ on relaxed Si₀.₇₅Ge₀.₂₅(001), by the molecule", "the step X• + H₂O → X–OH + H (X is the site's own atom), at the dangling bonds in a stack of SiO₂ on relaxed Si₀.₇₅Ge₀.₂₅(001)", "X• + H₂O → X–OH + H (X is the site's own atom), at the dangling bond that H112 leaves in a stack of SiO₂ on relaxed Si₀.₇₅Ge₀.₂₅(001), and in stacks of the same bonding, by the channel's share of Ge"], "model": "The clean cell has 212 atoms and is 11.0 × 11.0 Å in the plane. It repeats 18 Å of Si₀.₇₅Ge₀.₂₅ and 12 Å of amorphous SiO₂, with no vacuum. In the plane the Si₀.₇₅Ge₀.₂₅ has r²SCAN's lattice constant (a = 5.495 Å). The alloy is ordered, but its atoms that bond to the film's anions are all Si, and those that bear H are Ge. Its band edges are those of a 16-atom cell of another order, which in r²SCAN lay within 0.06 eV (about 10% of the gap) of the mean of six random 64-atom ones. The film is one small, fully bonded network of about 2.3 g/cm³, which stands in for the glass. The channel's atoms with one, two and three bonds to O number 5, 2 and 1 at interface 1, and 4, 3 and 2 at interface 2. The cell has the bonds of a model of SiO₂ on relaxed Si₀.₅Ge₀.₅(001). That is one of 48 networks that were annealed by switching bonds under a model of springs, with four H atoms on chosen sorts of site. The learned potential PET-MAD relaxed the lowest, and r²SCAN chose among eight for a low energy, a clean gap, a small field in the channel and a usual density. The cell was aged until 47 anneals and pushes with PET-MAD proposed nothing that r²SCAN put 0.01 eV lower. r²SCAN then relaxed its atoms and its period. A real interface has many local structures, and this is only one. The alloy's order has two planes of pure Si and two of half Ge in turn, which a trend with depth will follow.", "method": "Plane-wave PAW DFT in our DFT code, with waves that fade out about a cutoff of 510 eV and end at 561, the one k-point (¼, ¼, ¼) and 0.01 eV of Gaussian smearing. A model of springs sketched routes for this step, with its possible partners and the sides from which they meet. A learned potential followed those, and proposed 4 routes. The meta-GGA r²SCAN took a single point at each one's top, and relaxed the ends of each, with all atoms free in a fixed lattice. It ran a climbing-image nudged elastic band of five inner images on 3 of them, and the one with about the lowest top is given, with a preference for the named bonds and for low ends. The screened hybrid HSE06 then relaxed that route's ends and band again. The values in the double range-separated hybrid HISS and the long-range corrected hybrid LC-ωPBE are single points on HSE06's structures. The values in r²SCAN+rVV10 and the GGA RPBE are single points on r²SCAN's structures. The periodic images of each stage's fitted dipole are removed by this study's own model of layered dielectrics. Every functional's start, top and end were solved with a search for lower electronic states. This is one step at one site of one model, and another mechanism can be lower. The energies have no vibrations, tunnelling or temperature.", "known_errors": "Against 10 measured activation energies of H₂'s reaction with dangling bonds and of the H's loss, with zero-point terms, HSE06 was 0.35 eV off on average (16% of their size). That missed our marks, but beat predicting no change between like cases. The others' mean misses were: HISS 0.36 eV (17%), r²SCAN 0.39 eV (18%). At the Si and Ge of a channel, its barriers counted from H₂ in the gas were on average 0.33 eV too low (21%), and its energies to free an H atom 0.48 eV too high (18%). Some of the measured barriers count from H₂ dissolved in the oxide, which could move that first error by 0.1 eV (6%) either way. Those are all in Si, SiGe, SiC or SiO₂, and no other material's, passivant's or step's energy was checked. In 162 cases drawn at random, a wider search from another seed found a top over 0.1 eV lower in r²SCAN for 11, by up to 1.05 eV (65% of its barrier). In 124 cases, VASP's r²SCAN barrier on the same structures differed by 0.01 eV on average (0.9%). A site alone was relaxed once from the clean stack's structure, with no search for lower forms. ", "notes": ["In HSE06 and r²SCAN the H that is given off ends bonded to Si14, and not as a free atom.", "In r²SCAN the program warned that an end may lie above its minimum, which would make the barrier from it too low.", "In r²SCAN another route's end, with the products placed otherwise, lies 0.13 eV under this one's, so the barrier from there is that much higher."], "conventions": "The reaction energy is the end's less the start's. Each is this route's own local minimum, with the reactants or the products side by side, and their lowest form can lie well under it. Atoms keep their numbers in the clean stack, but for added ones and the site's own H, which follow those, and z runs across the layers. Each near atom is given in one periodic image, so a bond may cross the cell's edge. An IAO charge is an atom's charge in our DFT code's intrinsic atomic orbitals.", "bonds_in_HSE06": {"broken": ["O213–H215"], "formed": ["Ge5–O213", "Si14–H215"]}, "barrier_eV": {"HSE06": 1.92, "HISS": 2.08, "LC-ωPBE": 2.07, "r²SCAN": 1.78, "r²SCAN+rVV10": 1.78, "RPBE": 1.87}, "reverse_barrier_eV": {"HSE06": 0.54, "HISS": 0.64, "LC-ωPBE": 0.69, "r²SCAN": 0.53, "r²SCAN+rVV10": 0.53, "RPBE": 0.48}, "reaction_energy_eV": {"HSE06": 1.38, "HISS": 1.44, "LC-ωPBE": 1.39, "r²SCAN": 1.25, "r²SCAN+rVV10": 1.25, "RPBE": 1.4}, "eV over the neutral dangling bond alone and H₂O in the gas": {"start": {"HSE06": -0.11, "HISS": -0.13, "LC-ωPBE": -0.07, "r²SCAN": -0.24, "r²SCAN+rVV10": -0.43, "RPBE": 0.13}, "top": {"HSE06": 1.81, "HISS": 1.95, "LC-ωPBE": 2.01, "r²SCAN": 1.54, "r²SCAN+rVV10": 1.35, "RPBE": 2.01}, "end": {"HSE06": 1.27, "HISS": 1.31, "LC-ωPBE": 1.32, "r²SCAN": 1.01, "r²SCAN+rVV10": 0.82, "RPBE": 1.53}}, "agreement_of_the_functionals": {"spread_of_the_barrier": "0.30 eV, or 16% of HSE06's barrier", "all_give_the_reaction_energy_one_sign": true}, "paths": {"HSE06": {"distance_along_it_angstrom": [0.0, 1.53, 3.01, 4.35, 6.44, 7.97, 9.51], "uncorrected_energy_eV": [0.0, 0.06, 0.1, 0.01, 0.41, 1.92, 1.38], "lengths_angstrom": {"Ge5–O213": [3.06, 2.96, 3.14, 2.97, 2.48, 1.88, 1.79], "Si14–H215": [5.04, 3.82, 3.91, 4.46, 3.15, 1.76, 1.55], "O213–H215": [0.96, 0.96, 0.96, 0.96, 0.96, 1.45, 2.54]}}, "r²SCAN": {"distance_along_it_angstrom": [0.0, 1.87, 3.19, 4.62, 6.74, 8.15, 9.33], "uncorrected_energy_eV": [0.0, 0.07, -0.01, 0.12, 1.78, 1.32, 1.25], "lengths_angstrom": {"Ge5–O213": [2.85, 3.11, 2.96, 2.63, 1.9, 1.79, 1.79], "Si14–H215": [3.78, 3.81, 4.36, 3.56, 1.77, 1.56, 1.56], "O213–H215": [0.96, 0.96, 0.96, 0.97, 1.46, 2.61, 2.55]}}}, "hydrogen's_vibrations_in_r²SCAN": {"moving_atoms_with_all_others_held": ["H215"], "harmonic_modes_per_cm": {"start": [389, 1150, 3660], "top": ["977i", 738, 977], "end": [408, 701, 1701]}, "zero_point_energy_to_add_eV": {"barrier": {"H": -0.216, "D": -0.153}, "reverse_barrier": {"H": -0.068, "D": -0.048}, "reaction_energy": {"H": -0.148, "D": -0.105}}}, "rates": {"about": "Estimates as (kT/h) exp(−barrier/kT), with any zero-point term above, and with no entropy or tunnelling. They are for atoms that already lie as at that end, so the supply of a reactant isn't in them. A barrier under 0.15 eV has none, nor has a path with no top between its ends, or an end that is held or that lies over a dip. The isotope ratio is from the harmonic partition functions of the modes above. An error of 0.1 eV is a factor of 18 at 125 °C, and of 6 at 400 °C.", "forward at 125 °C": {"log10_per_second": {"HSE06": -8.7, "HISS": -10.7, "LC-ωPBE": -10.5, "r²SCAN": -6.9, "r²SCAN+rVV10": -6.9, "RPBE": -8.0}, "spread_in_decades": 3.8, "rate_over_that_with_D_for_every_moving_H": 6.8}, "forward at 400 °C": {"log10_per_second": {"HSE06": 0.4, "HISS": -0.8, "LC-ωPBE": -0.7, "r²SCAN": 1.4, "r²SCAN+rVV10": 1.4, "RPBE": 0.8}, "spread_in_decades": 2.2, "rate_over_that_with_D_for_every_moving_H": 3.1}, "reverse at 125 °C": {"log10_per_second": {"HSE06": 6.9, "HISS": 5.7, "LC-ωPBE": 5.0, "r²SCAN": 7.1, "r²SCAN+rVV10": 7.1, "RPBE": 7.7}, "spread_in_decades": 2.7, "rate_over_that_with_D_for_every_moving_H": 2.0}, "reverse at 400 °C": {"log10_per_second": {"HSE06": 9.6, "HISS": 8.9, "LC-ωPBE": 8.5, "r²SCAN": 9.7, "r²SCAN+rVV10": 9.7, "RPBE": 10.1}, "spread_in_decades": 1.6, "rate_over_that_with_D_for_every_moving_H": 1.7}}, "electrons_in_HSE06": {"gap of Si₀.₇₅Ge₀.₂₅, eV": 1.01, "start": {"iao_charges": {"O213": -0.8, "H214": 0.39, "H215": 0.4, "Ge5": -0.07}, "hirshfeld_spins": {"Ge5": 0.55}, "localised orbitals over the valence edge of Si₀.₇₅Ge₀.₂₅": [{"eV": -0.21, "spin": "up", "filling": 1.0, "largest_shares": {"Ge5": 0.38, "Si13": 0.06}}, {"eV": 1.25, "spin": "down", "filling": 0.0, "largest_shares": {"Ge5": 0.21, "Si13": 0.04, "Si14": 0.04, "Si18": 0.03}}]}, "top": {"iao_charges": {"O213": -0.72, "H214": 0.41, "H215": 0.15, "Ge5": 0.21}, "hirshfeld_spins": {"Ge5": 0.19, "H215": 0.11, "Si8": 0.1, "Si14": 0.09}, "localised orbitals over the valence edge of Si₀.₇₅Ge₀.₂₅": [{"eV": 0.36, "spin": "up", "filling": 1.0, "largest_shares": {"Ge5": 0.17, "H215": 0.12, "Si8": 0.1, "Si14": 0.07}}, {"eV": 1.18, "spin": "down", "filling": 0.0, "largest_shares": {"Ge5": 0.11, "H215": 0.08, "Si8": 0.06, "Si14": 0.05}}]}, "end": {"iao_charges": {"O213": -0.78, "H214": 0.4, "H215": -0.07, "Ge5": 0.36}, "hirshfeld_spins": {"Ge5": 0.24, "Si23": 0.12, "H215": 0.11, "Si14": 0.1}, "localised orbitals over the valence edge of Si₀.₇₅Ge₀.₂₅": [{"eV": -0.01, "spin": "up", "filling": 1.0, "largest_shares": {"Ge5": 0.19, "H215": 0.12, "Si23": 0.12, "Si14": 0.09}}, {"eV": 0.97, "spin": "down", "filling": 0.0, "largest_shares": {"Ge5": 0.18, "H215": 0.12, "Si23": 0.1, "Si14": 0.07}}]}}, "ends_in_HSE06": {"start": [{"atom": "O213", "bonds_angstrom": {"H215": 0.959, "H214": 0.962}, "bond_angles_degrees": [104.6]}, {"atom": "H214", "bonds_angstrom": {"O213": 0.962}}, {"atom": "H215", "bonds_angstrom": {"O213": 0.959}}, {"atom": "Ge5", "bonds_angstrom": {"Si14": 2.404, "Si13": 2.412, "Si4": 2.44}, "bond_angles_degrees": [102.7, 110.3, 111.9]}], "end": [{"atom": "O213", "bonds_angstrom": {"H214": 0.961, "Ge5": 1.786}, "bond_angles_degrees": [109.4]}, {"atom": "H214", "bonds_angstrom": {"O213": 0.961}}, {"atom": "H215", "bonds_angstrom": {"Si14": 1.555}}, {"atom": "Ge5", "bonds_angstrom": {"O213": 1.786, "Si4": 2.398, "Si13": 2.429}, "bond_angles_degrees": [101.6, 118.0, 120.2]}]}, "near_atoms_in_HSE06_angstrom": {"start": {"H215": [-0.32, 0.02, -3.37], "O213": [-0.29, 0.43, -2.5], "Si14": [-0.22, -0.59, 1.64], "H214": [0.51, 0.97, -2.52], "Ge5": [-1.81, 0.44, 0.16], "Si8": [1.44, -1.62, 0.4], "O207": [0.74, -2.19, -0.97], "O144": [2.49, -0.46, -0.09], "O157": [0.02, 2.97, -0.65], "Si22": [1.1, 0.74, 3.08], "Si1": [3.52, 0.7, 0.43], "Si9": [2.41, 2.15, 1.79], "Si6": [1.04, 3.53, 0.52], "Si23": [-1.48, -2.12, 2.86], "Si4": [-3.42, -1.21, -0.63], "Si13": [-2.85, 2.11, 1.56], "O175": [2.19, 2.08, -2.76], "O111": [-3.1, -2.67, 0.01], "O191": [-3.46, -1.36, -2.27], "Si126": [-0.59, 3.93, -1.82], "O170": [0.89, -2.61, -3.59], "O161": [-1.84, 3.26, -2.55], "Si121": [3.66, 1.45, -2.45], "O148": [0.55, 4.12, -2.96], "O110": [-4.89, -0.85, -0.01], "Si18": [-4.29, 0.8, 2.87], "O147": [0.86, -0.55, -5.22], "Si131": [2.04, 3.62, -3.32], "Si116": [1.55, -1.96, -4.91], "Si118": [-4.02, -1.99, -3.67], "Si142": [0.57, 0.38, -6.51], "O192": [-1.0, 0.69, -6.45]}, "top, those over 0.1 Å from the start": {"H215": [0.0, 0.0, 0.0], "O213": [-0.8, 0.54, -1.08], "H214": [-0.92, -0.13, -1.76], "Ge5": [-2.07, 0.34, 0.29], "Si4": [-3.59, -1.27, -0.64], "O170": [0.83, -2.56, -3.51], "O110": [-5.05, -0.95, -0.01]}, "end, those over 0.1 Å from the start": {"H215": [0.1, 0.83, 0.77], "O213": [-1.17, 0.7, -1.42], "Si14": [-0.1, -0.45, 1.63], "H214": [-1.49, 0.13, -2.12], "Ge5": [-2.03, 0.32, 0.1], "Si22": [1.21, 0.73, 3.19], "Si4": [-3.61, -1.32, -0.64], "O111": [-3.22, -2.75, 0.0], "O191": [-3.56, -1.41, -2.29], "O110": [-5.06, -0.98, 0.0], "O147": [0.76, -0.59, -5.22]}}, "other_routes_in_r²SCAN": ["Its top lies 0.14 eV over the given one's.", "Its top lies 0.15 eV over the given one's."], "run_times": ["r²SCAN relaxation in our DFT code (212 atoms): 55 s on 16 vCPUs (AMD EPYC).", "r²SCAN single point with a search for lower states in our DFT code, 2 runs (211 to 212 atoms): 92 to 141 s each on 16 vCPUs (AMD EPYC).", "sketches of the reaction's routes from a model of springs: 4 s on 2 vCPUs (Intel Xeon).", "searches for saddles and their ends with a learned potential, and not DFT (214 atoms): 111 s on one shared H100.", "r²SCAN single point in our DFT code, 4 runs (214 atoms): 79 to 473 s each on 16 vCPUs (Intel Xeon).", "r²SCAN relaxation of a reaction's end in our DFT code, 9 runs (211 to 214 atoms): 88 to 463 s each on 16 vCPUs (AMD EPYC, Intel Xeon).", "r²SCAN elastic band in our DFT code, 3 runs (214 atoms): 2,128 to 5,802 s each on 16 vCPUs (AMD EPYC, Intel Xeon, Intel Xeon 6975P-C).", "r²SCAN single point with a search for lower states in our DFT code, 3 runs (214 atoms): 13 to 15 s each on one H100.", "HSE06 relaxation in our DFT code (212 atoms): 258 s on 16 vCPUs (AMD EPYC).", "HSE06 single point with a search for lower states in our DFT code (212 atoms): 30 s on one H200.", "HSE06 relaxation of a reaction's end in our DFT code, 3 runs (211 to 214 atoms): 21 to 45 s each on one H100.", "HSE06 elastic band in our DFT code (214 atoms): 9,678 s on 32 vCPUs (AMD EPYC).", "HSE06 single point with a search for lower states in our DFT code, 4 runs (211 to 214 atoms): 30 to 40 s each on one H100.", "HISS single point with a search for lower states in our DFT code, 4 runs (211 to 214 atoms): 45 to 49 s each on one H100.", "HISS single point with a search for lower states in our DFT code (212 atoms): 56 s on one H200.", "RPBE single point with a search for lower states in our DFT code, 3 runs (214 atoms): 12 to 13 s each on one H100.", "RPBE single point with a search for lower states in our DFT code, 2 runs (211 to 212 atoms): 79 to 306 s each on 16 vCPUs (AMD EPYC, Intel Xeon).", "r²SCAN+rVV10 single point with a search for lower states in our DFT code, 3 runs (214 atoms): 14 s each on one H100.", "r²SCAN+rVV10 single point with a search for lower states in our DFT code, 2 runs (211 to 212 atoms): 139 to 186 s each on 16 vCPUs (AMD EPYC, Intel Xeon).", "LC-ωPBE single point with a search for lower states in our DFT code, 5 runs (211 to 214 atoms): 63 to 81 s each on one H100.", "r²SCAN displacements of hydrogen in our DFT code, 3 runs (214 atoms): 302 to 1,135 s each on 16 vCPUs (AMD EPYC, Intel Xeon)."]}